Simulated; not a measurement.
{"material": "K(110) on BeAl₂O₄(100) (olivine structure)", "family": "metal films on oxides and halides", "design": {"metal": "K(110)", "substrate": "BeAl2O4(100)"}, "interface": "K(110) on BeAl₂O₄(100) (olivine structure)", "metal_structure": "bcc", "model": "A clean film on a clean face, at 0 K. It is strained to a common cell with at least six of its atoms to a layer, and never to a smaller one or a multiple of that, even where the two lattices match, so it usually meets the face at many different sites. The work of adhesion is the work to part them, or twice the metal's surface energy if that is less. The contact angle follows from it by the Young–Dupré equation.", "method": "r²SCAN+rVV10 with PAW at 450 eV, in the DFT code. The learned potential PET-MAD searched for the face's reconstruction and the film's placing, and DFT relaxed the lowest that it found, with the ceramic's lower half held and the film's outer layers rigid. There is no dipole correction. Each material's crystal and surface energy, and an insulator's band edges, were calculated once beforehand, and aren't among this design's timed runs.", "check_against_measurements": {"summary": "The work of adhesion was compared with published wetting, mostly read at second hand (Harding 1970, Ogino 1973, Li 1992, Gladkikh 2015, and others). Nearly all is of liquid drops, whose works were divided by 0.78, the median ratio of the liquids' measured tensions to the calculated surface energies. On 46 pairs, changes were 0.73 J/m² off, against 0.84 for predicting none, but changes of substrate alone were no better than predicting none, and Fe, Co and Ni on silica came out about 1 J/m² too low. So the least change is supported only for a change of metal. A single contact angle, fitted to all pairs, does better, at 0.60. Pairs that reacted in the laboratory were left out, though some are allowed here, such as Ti on MgO. The angle was not scored, and the height and the barrier are unchecked. Three pairs that were found later, on Y₂O₃ and BaTiO₃, were missed by 0.4 to 0.6 J/m², and leave those figures nearly as they are. Only 16 of the listed crystals were compared, so the rest are unchecked, as are films of Sb, Bi and compounds.", "properties": {"work of adhesion": {"bar": "missed, with an error in a change of 0.73 J/m² where at most 0.45 was allowed, and 73% of signs right where 80% were needed", "least_change_taken_as_resolved": "0.8 J/m²"}}, "failed": {"a work of adhesion's change between two substrates": "an error in a change of 0.68 J/m², against a bar of 0.45 and 0.60 for predicting no change"}}, "caution": "Some of these results are doubtful; see the notes after them.", "work_of_adhesion_J_per_m2": 0.26, "work_to_part_J_per_m2": 1.16, "work_to_part_before_sides_relax_J_per_m2": 1.92, "work_to_part_by_PET_MAD_J_per_m2": 0.96, "given_back_as_sides_relax_J_per_m2": {"film": 0.16, "ceramic": 0.6}, "contact_angle_degrees": 0, "metal_surface_energy_J_per_m2": 0.13, "ceramic_surface_energy_mean_of_both_faces_J_per_m2": 2.44, "first_layer_above_highest_ceramic_atom_angstrom": 1.41, "first_layer_to_nearest_ceramic_atom": {"K–Al": {"least_angstrom": 3.25, "mean_angstrom": 3.48, "film_atoms": 6, "film_atoms_near_the_least": 6, "near_means_within_angstrom": 0.35}, "K–O": {"least_angstrom": 2.55, "mean_angstrom": 2.67, "film_atoms": 6, "film_atoms_near_the_least": 5, "near_means_within_angstrom": 0.35}, "K–Be": {"least_angstrom": 3.06, "mean_angstrom": 3.36, "film_atoms": 6, "film_atoms_near_the_least": 5, "near_means_within_angstrom": 0.35}}, "in_the_top_angstrom_of_a_cell_of_the_bare_face": "4 O, 1 Al and 1 Be", "area_angstrom2": 120.6, "film_principal_strains": [0.0306, -0.0185], "angle_as_laid_between_film_shortest_in_plane_bond_and_face_shortest_repeat_degrees": 36.6, "k_mesh": [5, 1, 1], "electron_barrier_with_HSE06_edges_eV": 3.66, "ceramic_HSE06_gap_on_its_mesh_eV": 8.39, "barrier_range_over_the_middle_atoms_eV": 2.25, "barrier_definition": "The bulk's HSE06 conduction edge, lined up on the electrostatic potential at the slab's middle atoms, less the slab's r²SCAN+rVV10 Fermi level. The range is the span of those atoms' line-ups. That span is between single sites of a thin, relaxed slab, and isn't the mean's error. In 173 test designs the innermost atoms alone moved the mean by at most about 0.25 eV.", "bulk_HSE06_and_r2SCAN_edges_seconds_on_16_CPUs": 66, "crystals": ["BeAl₂O₄ is indexed in Pnma, with a = 9.386 Å, b = 5.464 Å, c = 4.415 Å, as DFT relaxed it. It started from the Crystallography Open Database's entry 9005861, which PET-MAD relaxed first."], "structure_relaxed_by_PET_MAD": {"cell_angstrom": [[-5.464, 0.0, 0.0], [0.0, -22.077, 0.0], [0.0, 0.0, 32.489]], "elements": ["Al", "Al", "Al", "Al", "Al", "O", "O", "O", "O", "O", "O", "O", "O", "O", "O", "Be", "Be", "Be", "Be", "Be", "O", "O", "O", "O", "O", "O", "O", "O", "O", "O", "Al", "Al", "Al", "Al", "Al", "Al", "Al", "Al", "Al", "Al", "O", "O", "O", "O", "O", "O", "O", "O", "O", "O", "Be", "Be", "Be", "Be", "Be", "O", "O", "O", "O", "O", "O", "O", "O", "O", "O", "Al", "Al", "Al", "Al", "Al", "Al", "Al", "Al", "Al", "Al", "O", "O", "O", "O", "O", "O", "O", "O", "O", "O", "Be", "Be", "Be", "Be", "Be", "O", "O", "O", "O", "O", "O", "O", "O", "O", "O", "Al", "Al", "Al", "Al", "Al", "Al", "Al", "Al", "Al", "Al", "O", "O", "O", "O", "O", "O", "O", "O", "O", "O", "Be", "Be", "Be", "Be", "Be", "O", "O", "O", "O", "O", "O", "O", "O", "O", "O", "Al", "Al", "Al", "Al", "Al", "K", "K", "K", "K", "K", "K", "K", "K", "K", "K", "K", "K", "K", "K", "K", "K", "K", "K", "K", "K", "K", "K", "K", "K"], "positions_angstrom": [[-4.1, -13.517, 5.519], [-4.1, -9.101, 5.519], [-4.1, -4.686, 5.519], [-4.1, -0.27, 5.519], [-4.1, -17.932, 5.519], [-0.084, -14.332, 5.5], [-0.084, -9.916, 5.5], [-0.084, -5.501, 5.5], [-0.084, -1.085, 5.5], [-0.084, -18.747, 5.5], [-2.651, -14.331, 5.5], [-2.651, -9.916, 5.5], [-2.651, -5.5, 5.5], [-2.651, -1.085, 5.5], [-2.651, -18.747, 5.5], [-1.367, -13.578, 6.069], [-1.367, -9.162, 6.069], [-1.367, -4.747, 6.069], [-1.367, -0.331, 6.069], [-1.367, -17.993, 6.069], [-1.367, -16.492, 6.333], [-1.367, -12.077, 6.333], [-1.367, -7.661, 6.333], [-1.367, -3.246, 6.333], [-1.367, -20.908, 6.333], [-4.099, -16.512, 6.449], [-4.099, -12.097, 6.449], [-4.099, -7.681, 6.449], [-4.099, -3.266, 6.449], [-4.099, -20.928, 6.449], [-0.07, -15.483, 7.04], [-0.07, -11.068, 7.04], [-0.07, -6.652, 7.04], [-0.07, -2.237, 7.04], [-0.07, -19.899, 7.04], [-2.664, -15.483, 7.04], [-2.664, -11.068, 7.04], [-2.664, -6.652, 7.04], [-2.664, -2.237, 7.04], [-2.664, -19.898, 7.04], [-1.367, -14.34, 7.7], [-1.367, -9.924, 7.7], [-1.367, -5.509, 7.7], [-1.367, -1.093, 7.7], [-1.367, -18.755, 7.7], [-4.099, -14.484, 7.851], [-4.099, -10.069, 7.851], [-4.099, -5.653, 7.851], [-4.099, -1.238, 7.851], [-4.099, -18.9, 7.851], [-4.099, -17.36, 8.078], [-4.099, -12.945, 8.078], [-4.099, -8.529, 8.078], [-4.099, -4.114, 8.078], [-4.099, -21.776, 8.078], [-5.369, -16.573, 8.639], [-5.369, -12.158, 8.639], [-5.369, -7.742, 8.639], [-5.369, -3.327, 8.639], [-5.369, -20.989, 8.639], [-2.829, -16.573, 8.64], [-2.829, -12.158, 8.64], [-2.829, -7.742, 8.64], [-2.829, -3.327, 8.64], [-2.829, -20.989, 8.64], [-1.366, -17.638, 9.202], [-1.366, -13.223, 9.202], [-1.366, -8.807, 9.202], [-1.366, -4.392, 9.202], [-1.366, -22.054, 9.202], [-4.098, -15.425, 9.623], [-4.098, -11.003, 9.654], [-4.099, -6.577, 9.633], [-4.098, -2.19, 9.631], [-4.098, -19.839, 9.65], [-0.102, -14.319, 10.236], [-0.083, -9.96, 10.22], [-0.09, -5.536, 10.218], [-0.104, -1.08, 10.236], [-0.086, -18.782, 10.213], [-2.63, -14.32, 10.236], [-2.652, -9.96, 10.22], [-2.646, -5.536, 10.218], [-2.633, -1.081, 10.236], [-2.647, -18.783, 10.213], [-1.365, -15.155, 10.885], [-1.367, -10.666, 10.774], [-1.368, -6.319, 10.834], [-1.368, -1.913, 10.859], [-1.366, -19.514, 10.776], [-1.365, -16.706, 10.915], [-1.366, -12.179, 11.239], [-1.367, -7.882, 10.933], [-1.367, -3.457, 10.933], [-1.367, -21.029, 11.195], [-4.098, -16.503, 11.138], [-4.097, -12.128, 11.228], [-4.1, -7.687, 11.151], [-4.1, -3.262, 11.146], [-4.099, -20.957, 11.19], [-5.428, -17.627, 11.807], [-5.394, -13.326, 11.832], [-5.42, -8.792, 11.811], [-5.436, -4.414, 11.793], [-5.397, -0.07, 11.829], [-2.768, -17.628, 11.803], [-2.801, -13.327, 11.831], [-2.779, -8.793, 11.811], [-2.765, -4.415, 11.791], [-2.803, -0.071, 11.828], [-1.366, -14.354, 12.409], [-1.367, -9.84, 12.411], [-1.369, -5.502, 12.387], [-1.368, -1.095, 12.422], [-1.366, -18.684, 12.403], [-4.098, -14.273, 12.591], [-4.1, -9.824, 12.574], [-4.101, -5.386, 12.549], [-4.101, -1.021, 12.596], [-4.098, -18.648, 12.537], [-4.098, -15.804, 12.701], [-4.098, -11.347, 12.792], [-4.101, -6.904, 12.686], [-4.1, -2.557, 12.703], [-4.1, -20.178, 12.718], [-5.424, -16.481, 13.304], [-5.368, -12.098, 13.493], [-5.413, -7.635, 13.316], [-5.418, -3.249, 13.313], [-5.348, -20.923, 13.427], [-2.768, -16.481, 13.3], [-2.828, -12.098, 13.498], [-2.79, -7.637, 13.318], [-2.782, -3.25, 13.312], [-2.853, -20.923, 13.43], [-1.366, -15.538, 13.831], [-1.366, -11.407, 13.038], [-1.371, -6.711, 13.675], [-1.369, -2.338, 13.718], [-1.369, -20.231, 13.098], [-4.108, -13.866, 15.099], [-6.867, -12.391, 16.219], [-4.124, -22.447, 15.225], [-9.541, -17.892, 15.076], [-4.122, -31.013, 15.16], [-9.571, -26.711, 15.132], [-7.339, -15.974, 19.253], [-4.354, -12.264, 19.849], [-7.056, -23.307, 19.236], [-4.45, -19.676, 19.505], [-7.012, -30.709, 19.151], [-4.347, -27.016, 19.671], [-4.427, -15.826, 23.24], [-7.159, -12.146, 23.24], [-4.427, -23.185, 23.24], [-7.159, -19.505, 23.24], [-4.427, -30.544, 23.24], [-7.159, -26.864, 23.24], [-7.159, -15.826, 26.989], [-4.427, -12.146, 26.989], [-7.159, -23.185, 26.989], [-4.427, -19.505, 26.989], [-7.159, -30.544, 26.989], [-4.427, -26.864, 26.989]]}, "structure_relaxed_by_DFT": {"cell_angstrom": [[-5.464, 0.0, 0.0], [0.0, -22.077, 0.0], [0.0, 0.0, 32.489]], "elements": ["Al", "Al", "Al", "Al", "Al", "O", "O", "O", "O", "O", "O", "O", "O", "O", "O", "Be", "Be", "Be", "Be", "Be", "O", "O", "O", "O", "O", "O", "O", "O", "O", "O", "Al", "Al", "Al", "Al", "Al", "Al", "Al", "Al", "Al", "Al", "O", "O", "O", "O", "O", "O", "O", "O", "O", "O", "Be", "Be", "Be", "Be", "Be", "O", "O", "O", "O", "O", "O", "O", "O", "O", "O", "Al", "Al", "Al", "Al", "Al", "Al", "Al", "Al", "Al", "Al", "O", "O", "O", "O", "O", "O", "O", "O", "O", "O", "Be", "Be", "Be", "Be", "Be", "O", "O", "O", "O", "O", "O", "O", "O", "O", "O", "Al", "Al", "Al", "Al", "Al", "Al", "Al", "Al", "Al", "Al", "O", "O", "O", "O", "O", "O", "O", "O", "O", "O", "Be", "Be", "Be", "Be", "Be", "O", "O", "O", "O", "O", "O", "O", "O", "O", "O", "Al", "Al", "Al", "Al", "Al", "K", "K", "K", "K", "K", "K", "K", "K", "K", "K", "K", "K", "K", "K", "K", "K", "K", "K", "K", "K", "K", "K", "K", "K"], "positions_angstrom": [[-4.1, -13.517, 5.519], [-4.1, -9.101, 5.519], [-4.1, -4.686, 5.519], [-4.1, -0.27, 5.519], [-4.1, -17.932, 5.519], [-0.084, -14.332, 5.5], [-0.084, -9.916, 5.5], [-0.084, -5.501, 5.5], [-0.084, -1.085, 5.5], [-0.084, -18.747, 5.5], [-2.651, -14.331, 5.5], [-2.651, -9.916, 5.5], [-2.651, -5.5, 5.5], [-2.651, -1.085, 5.5], [-2.651, -18.747, 5.5], [-1.367, -13.578, 6.069], [-1.367, -9.162, 6.069], [-1.367, -4.747, 6.069], [-1.367, -0.331, 6.069], [-1.367, -17.993, 6.069], [-1.367, -16.492, 6.333], [-1.367, -12.077, 6.333], [-1.367, -7.661, 6.333], [-1.367, -3.246, 6.333], [-1.367, -20.908, 6.333], [-4.099, -16.512, 6.449], [-4.099, -12.097, 6.449], [-4.099, -7.681, 6.449], [-4.099, -3.266, 6.449], [-4.099, -20.928, 6.449], [-0.07, -15.483, 7.04], [-0.07, -11.068, 7.04], [-0.07, -6.652, 7.04], [-0.07, -2.237, 7.04], [-0.07, -19.899, 7.04], [-2.664, -15.483, 7.04], [-2.664, -11.068, 7.04], [-2.664, -6.652, 7.04], [-2.664, -2.237, 7.04], [-2.664, -19.898, 7.04], [-1.367, -14.34, 7.7], [-1.367, -9.924, 7.7], [-1.367, -5.509, 7.7], [-1.367, -1.093, 7.7], [-1.367, -18.755, 7.7], [-4.099, -14.484, 7.851], [-4.099, -10.069, 7.851], [-4.099, -5.653, 7.851], [-4.099, -1.238, 7.851], [-4.099, -18.9, 7.851], [-4.099, -17.36, 8.078], [-4.099, -12.945, 8.078], [-4.099, -8.529, 8.078], [-4.099, -4.114, 8.078], [-4.099, -21.776, 8.078], [-5.369, -16.573, 8.639], [-5.369, -12.158, 8.639], [-5.369, -7.742, 8.639], [-5.369, -3.327, 8.639], [-5.369, -20.989, 8.639], [-2.829, -16.573, 8.64], [-2.829, -12.158, 8.64], [-2.829, -7.742, 8.64], [-2.829, -3.327, 8.64], [-2.829, -20.989, 8.64], [-1.366, -17.638, 9.202], [-1.366, -13.223, 9.202], [-1.366, -8.807, 9.202], [-1.366, -4.392, 9.202], [-1.366, -22.054, 9.202], [-4.099, -15.425, 9.634], [-4.099, -11.003, 9.668], [-4.099, -6.572, 9.652], [-4.099, -2.198, 9.651], [-4.1, -19.848, 9.659], [-0.106, -14.326, 10.226], [-0.084, -9.966, 10.202], [-0.091, -5.537, 10.212], [-0.105, -1.088, 10.222], [-0.088, -18.783, 10.196], [-2.63, -14.326, 10.225], [-2.652, -9.966, 10.203], [-2.644, -5.537, 10.212], [-2.63, -1.088, 10.222], [-2.648, -18.783, 10.196], [-1.368, -15.158, 10.889], [-1.368, -10.665, 10.754], [-1.368, -6.316, 10.86], [-1.368, -1.921, 10.884], [-1.368, -19.523, 10.751], [-1.368, -16.708, 10.897], [-1.368, -12.19, 11.203], [-1.368, -7.888, 10.903], [-1.368, -3.465, 10.91], [-1.368, -21.038, 11.146], [-4.101, -16.512, 11.125], [-4.1, -12.14, 11.21], [-4.1, -7.696, 11.131], [-4.1, -3.271, 11.14], [-4.1, -20.967, 11.165], [-5.434, -17.628, 11.796], [-5.399, -13.335, 11.831], [-5.426, -8.774, 11.808], [-5.444, -4.41, 11.81], [-5.403, -0.086, 11.817], [-2.769, -17.628, 11.794], [-2.802, -13.336, 11.831], [-2.774, -8.774, 11.809], [-2.756, -4.41, 11.809], [-2.798, -0.086, 11.817], [-1.369, -14.364, 12.409], [-1.368, -9.844, 12.386], [-1.368, -5.517, 12.392], [-1.368, -1.102, 12.416], [-1.369, -18.689, 12.385], [-4.1, -14.285, 12.569], [-4.101, -9.832, 12.544], [-4.1, -5.386, 12.541], [-4.101, -1.025, 12.568], [-4.101, -18.658, 12.505], [-4.102, -15.813, 12.703], [-4.1, -11.352, 12.775], [-4.101, -6.9, 12.689], [-4.1, -2.56, 12.705], [-4.101, -20.188, 12.684], [-5.43, -16.49, 13.283], [-5.373, -12.113, 13.456], [-5.421, -7.63, 13.277], [-5.43, -3.234, 13.289], [-5.35, -20.926, 13.379], [-2.775, -16.492, 13.281], [-2.828, -12.112, 13.458], [-2.782, -7.631, 13.28], [-2.77, -3.235, 13.287], [-2.853, -20.926, 13.38], [-1.373, -15.574, 13.862], [-1.369, -11.404, 13.015], [-1.369, -6.707, 13.755], [-1.369, -2.326, 13.824], [-1.37, -20.227, 13.096], [-4.12, -13.895, 15.085], [-6.87, -12.258, 16.155], [-4.113, -22.396, 15.118], [-9.568, -17.929, 15.05], [-4.116, -30.944, 15.108], [-9.56, -26.663, 15.1], [-6.948, -16.01, 18.4], [-4.249, -12.037, 19.625], [-6.929, -23.639, 17.961], [-4.321, -19.838, 19.348], [-6.975, -30.334, 18.668], [-4.33, -26.921, 19.436], [-4.367, -15.841, 22.955], [-7.099, -12.162, 22.955], [-4.367, -23.2, 22.955], [-7.099, -19.521, 22.955], [-4.367, -30.56, 22.955], [-7.099, -26.88, 22.955], [-7.099, -15.841, 26.704], [-4.367, -12.162, 26.704], [-7.099, -23.2, 26.704], [-4.367, -19.521, 26.704], [-7.099, -30.56, 26.704], [-4.367, -26.88, 26.704]]}, "work_of_adhesion_is_capped": "The calculated work to part is larger than the metal's own work of cohesion, so the work of adhesion is the latter. The work to part is the interface's, and a margin of under about 0.1 J/m² doesn't settle which would break first.", "notes_on_the_results": {"warnings": ["The first layer's atoms have moved sideways against one another by 1.5 Å in rms, so that layer has turned or rearranged under the rest of the film, and the results are for that structure. In PET-MAD this placing takes 0.96 J/m² to part, against a median of 0.95 for all 16.", "The ceramic's top, from which the height is taken, is at its highest Al, and 0.52 Å above the bare face's. Of the atoms in its outer 1 Å, 3 of 5 Al have risen by 0.44 to 0.54 Å, 2 of 20 O have risen by 0.11 to 0.12 Å and 2 of 5 Al have sunk by 0.22 to 0.30 Å. The rest have kept their heights within 0.1 Å."]}, "run_times": ["search of a film's placings with PET-MAD (164 atoms): 132 s on 16 vCPUs (Intel Xeon).", "r²SCAN+rVV10 relaxation of a slab, 6 runs (24 to 164 atoms): 22 to 1,080 s each on 16 vCPUs (AMD EPYC, Intel Xeon).", "r²SCAN+rVV10 levels of a slab (164 atoms): 99 s on 16 vCPUs (Intel Xeon)."]}